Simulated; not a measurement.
{"step": "cod* + O* → cyclo[CH2CH2CHCHCH2CHCHCH]* + OH*", "abbreviations": {"cod": "1,5-cyclooctadiene, C8H12"}, "face": "Ir(100)", "about": "Part of a network of reactions for the thermal atomic layer deposition of Ir on itself. The slab was cut from the crystal at rev-vdW-DF2's lattice (a = 3.859 Å), and is 7.7 Å thick, with its lowest 60% of atoms held. In rev-vdW-DF2 its surface energy is 22% above that of the lowest face that was tried, (111). In rev-vdW-DF2's tests of this slab with Cl, CO and an adatom, a finer k-mesh than the energies' moved an energy of adsorption by up to 0.009 eV (0.5%), a wider cell (where the site was the same) by 0.02 eV (0.9%), and more held layers by 0.06 eV (3.3%), where the percentages are of those energies' mean size. This face is as it was cut. A real clean Ir(100) takes on a denser, nearly hexagonal top layer, which many adsorbates undo, and which wasn't calculated.", "method": "Plane-wave PAW DFT in our DFT code. rev-vdW-DF2 made the structures and vibrations, from starts that learned potentials proposed, and r²SCAN+rVV10, optB88-vdW and RPBE are single points on those structures. optB88-vdW is close kin to rev-vdW-DF2, so their agreement shows little, and RPBE has no dispersion, so it binds large fragments too weakly. A star marks what is adsorbed. Each fragment is alone in its cell on a clean face, where a film that grows is crowded and rough. Energies are electronic, with no zero-point energy unless they say so. The slab is Ir80, with its lowest 48 atoms held, in a cell of 1.19 nm² by 25 Å, with a dipole correction. Its k-mesh is 2×2 shifted for structures and 3×3 shifted for energies, which are extrapolated from a Gaussian smearing of 0.2 eV. Each energy had a search for lower electronic states. rev-vdW-DF2's also tested for a magnet, and the other methods have spin only where it found one. Wavenumbers are with the slab held still, so by the reduced mass the stretch of a bond to one of its atoms is too low, by up to about half where that atom is much the lighter. Reactants and products are each at their lowest found, and apart, from runs that aren't among those timed here. Atoms count as bonded within 1.22 times the sum of their covalent radii plus 0.1 Å, and hollows of different stacking aren't told apart.", "search": "The learned potential PET-MAD began 36 scans and 80 guesses with the bonds half made, and refined the lowest, which it also tried at 24 other places. Another learned potential climbed from 32 copies of the lowest tops. DFT tried 2 of the lowest paths, and a lower one may exist. Moves between sites and conformers are taken to be faster than the step. One calculator jumped between all these structures, which is the likely cause of any warning on its trajectory's energy.", "known_errors": ["Against 15 barriers of small molecules on Ru, Rh, Ir and NiAl, derived from measurements (three are those of functionals that match molecular beams, one of them RPBE), the mean absolute error was 0.41 eV (46% of the mean size) in rev-vdW-DF2, 0.50 (55%) in r²SCAN+rVV10, 0.35 (39%) in optB88-vdW and 0.16 (18%) in RPBE. On average rev-vdW-DF2 put the 7 from the gas 0.56 eV (77%) too low, the 5 splittings on the surface 0.29 eV (31%) too low and the 3 recombinations 0.28 eV (22%) too high. In rev-vdW-DF2, 29 differences between them of over 0.2 eV (0.87 on average) were 58% off, and 86% had the right sign. So rev-vdW-DF2 missed our pass mark (0.2 eV and 25%, with differences under 50% off and 85% right in sign). RPBE met it. Trends between faces are barely tested. No measured case had a halogen, a precursor or a large ligand, or was on Mo or a silicide.", "A random 162 steps were searched again on PET-MAD alone, about three times as hard and from another seed. In rev-vdW-DF2 its top was over 0.1 eV lower (about 14% of a typical barrier) in 24, and that much higher in 11. Only 10 of the lower ones were converged saddles that lead to the products, and those were at most 0.5 eV lower.", "As a test of the program alone, VASP made r²SCAN+rVV10 single points on the same structures for 1099 steps of smaller fragments without spin. Its barriers differed from our DFT code's by a mean 0.004 eV (0.6% of their mean size), and by at most 0.03."], "outcome": "The top is a saddle that was converged on DFT's forces, with a negative curvature along its mode. DFT relaxations from its two sides gave the structures before and after it. Those could stop at 0.05 eV/Å, so either may be a shelf and no true minimum.", "top_above_the_reactants_eV": {"rev-vdW-DF2": 0.99, "r²SCAN+rVV10": 0.99, "optB88-vdW": 1.01, "RPBE": 1.1, "range": "0.11 eV, 11% of their mean size (0.02 eV without RPBE)"}, "reaction_energy_eV": {"rev-vdW-DF2": -0.73, "r²SCAN+rVV10": -0.88, "optB88-vdW": -0.68, "RPBE": -0.65, "range": "0.23 eV, 31% of their mean size (0.20 eV without RPBE)", "signs": "agree"}, "rates": {"about": "By transition-state theory, at kT/h over the highest in free energy of the top and the two sides, with no tunnelling, diffusion or count of equivalent paths. Where two fragments meet, a constant is per site, and is to be multiplied by both coverages. The adsorbate's atoms vibrate harmonically on a rigid slab, with imaginary modes and those under 50 cm⁻¹ raised to that, which understates the entropy of what is loosely bound.", "°C": [200, 300, 400], "forward": {"rev-vdW-DF2_zero_point_change_to_the_top_eV": -0.14, "rev-vdW-DF2_prefactor_over_the_top_at_300_°C_per_s": "2.7e+12", "log10_rate_constant_per_s": {"rev-vdW-DF2": [3.4, 5.0, 6.1], "r²SCAN+rVV10": [3.3, 4.9, 6.1], "optB88-vdW": [3.1, 4.7, 5.9], "RPBE": [2.2, 4.0, 5.3], "range": [1.2, 1.0, 0.8], "range_without_RPBE": [0.3, 0.3, 0.2]}}, "backward": {"rev-vdW-DF2_zero_point_change_to_the_top_eV": -0.19, "rev-vdW-DF2_prefactor_over_the_top_at_300_°C_per_s": "4.4e+12", "log10_rate_constant_per_s": {"rev-vdW-DF2": [-3.7, -0.8, 1.2], "r²SCAN+rVV10": [-5.4, -2.2, 0.0], "optB88-vdW": [-3.5, -0.6, 1.4], "RPBE": [-4.0, -1.1, 1.0], "range": [1.9, 1.6, 1.4], "range_without_RPBE": [1.9, 1.6, 1.4]}}}, "in_rev-vdW-DF2": {"apart": {"cod*": "C to 1 Ir (×4)", "O*": "O to 2 Ir", "cyclo[CH2CH2CHCHCH2CHCHCH]*": "C to 1 Ir (×5)", "OH*": "O to 2 Ir"}, "along_the_path": {"before": {"eV_against_the_top_on_the_structures_mesh": -0.56, "parting_C8–H10_Å": 1.1, "forming_H10–O21_Å": 2.46, "bonded": "C to 1 Ir (×4); H to 1 Ir; O to 2 Ir"}, "top": {"eV_against_the_top_on_the_structures_mesh": 0.0, "parting_C8–H10_Å": 1.3, "forming_H10–O21_Å": 1.27, "bonded": "C to 1 Ir (×3); H to 1 Ir; O to 2 Ir"}, "after": {"eV_against_the_top_on_the_structures_mesh": -0.42, "parting_C8–H10_Å": 1.9, "forming_H10–O21_Å": 1.0, "bonded": "C to 1 Ir (×3); H to 1 Ir; O to 2 Ir"}}, "at_the_top": {"bonds_to_the_slab_Å": {"C1–Ir(s)": [2.17], "C3–Ir(s)": [2.14], "C13–Ir(s)": [2.21], "H16–Ir(s)": [1.94], "O21–Ir(s)": [1.99, 2.0]}, "own_bonds_Å": {"C1–C3": 1.5, "C3–C5": 1.53, "C5–C8": 1.51, "C8–H10": 1.3, "C8–C11": 1.42, "C11–C13": 1.43, "C13–C15": 1.52, "C15–H16": 1.15, "C1–C18": 1.52, "C15–C18": 1.52}, "bader_charge_e": -0.63, "bader_charges_e": {"C1": -0.1, "C3": -0.11, "C5": 0.05, "C8": -0.12, "C11": -0.04, "C13": -0.09, "C15": 0.01, "C18": 0.06, "O21": -0.85}, "work_function_eV": {"clean": 5.81, "with_it": 4.53}, "d_band_centre_of_the_bonded_atoms_when_clean_eV": -2.02, "largest_move_of_a_slab_atom_Å": 0.16, "wavenumbers_cm-1": "1030i 84 102 125 180 206 224 277 304 325 348 392 399 403 463 517 569 602 685 707 725 756 797 815 827 893 911 961 976 986 1002 1027 1046 1104 1139 1147 1182 1205 1228 1238 1262 1264 1290 1307 1329 1341 1374 1396 1405 1420 1440 1517 2303 2748 2859 2874 2885 2892 2924 2935 2956 2963 3017", "structure_Å": "C1 0.00 0.00 2.13; H2 -0.89 -0.59 2.43; C3 -0.36 1.46 2.08; H4 -1.47 1.52 2.08; C5 0.10 2.41 3.19; H6 -0.62 3.24 3.21; H7 -0.05 1.87 4.15; C8 1.48 3.05 3.19; H9 1.61 3.76 4.02; H10 1.41 4.00 2.31; C11 2.72 2.52 2.75; H12 3.54 3.23 2.85; C13 3.12 1.26 2.22; H14 4.22 1.20 2.21; C15 2.60 -0.09 2.66; H16 2.95 -0.91 1.92; H17 3.23 -0.40 3.51; C18 1.15 -0.40 3.03; H19 0.96 0.04 4.03; H20 1.10 -1.50 3.18; O21 1.41 4.94 1.46; Ir(s) 0.06 -0.67 0.06; Ir(s) 0.04 2.00 0.05; Ir(s) 2.82 1.96 0.14; Ir(s) 2.82 -0.75 -0.01; Ir(s) 2.87 4.78 0.09; Ir(s) -0.03 4.78 0.08"}}, "run_times": ["a search for a fragment's poses with the learned potential PET-MAD (100 atoms): 732 s on 16 vCPUs (AMD EPYC).", "a search for a step's saddles with the learned potential PET-MAD (101 atoms): 4,147 s on 16 vCPUs (Intel Xeon).", "rev-vdW-DF2 search for a saddle and its ends in our DFT code, with the learned potential PET-MAD choosing the steps, 2 runs (101 atoms): 696 to 964 s each on 16 vCPUs (AMD EPYC, Intel Xeon).", "rev-vdW-DF2 relaxation of a slab in our DFT code (80 atoms): 58 s on 16 vCPUs (Intel Xeon).", "rev-vdW-DF2 single point on a slab in our DFT code, with a search for lower electronic states, 3 runs (80 to 101 atoms): 29 to 641 s each on 16 vCPUs (AMD EPYC).", "r²SCAN+rVV10 single point on a slab in our DFT code, with a search for lower electronic states, 2 runs (80 to 101 atoms): 193 to 660 s each on 16 vCPUs (AMD EPYC, Intel Xeon).", "optB88-vdW single point on a slab in our DFT code, with a search for lower electronic states, 2 runs (80 to 101 atoms): 49 to 150 s each on 16 vCPUs (AMD EPYC, Intel Xeon).", "RPBE single point on a slab in our DFT code, with a search for lower electronic states, 2 runs (80 to 101 atoms): 56 to 172 s each on 16 vCPUs (AMD EPYC, Intel Xeon).", "searches for saddles and their ends with a learned potential, and not DFT (101 atoms): 16 s on one shared H100.", "rev-vdW-DF2 force constants of an adsorbate by finite differences in our DFT code, 4 runs (101 atoms): 564 to 1,553 s each on 16 vCPUs (AMD EPYC, Intel Xeon)."]}